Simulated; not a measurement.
{"formula": "Tl2HAsO4", "space_group": "P1", "property": "band gap", "method": {"name": "HSE06, without phonons or spin–orbit coupling, but for the values that name the coupling", "program": "dft", "known_error": "In our tests on 56 compounds of Tl, Pb or Bi, HSE06 without spin–orbit coupling missed the measured gap by 0.5 eV on average, and was usually too wide."}, "notes": ["HSE06's band edges were sought on its k-mesh, at points where the ground state's bands lie at or near their edges, and where its own levels pointed to a narrower gap. So a place that symmetry doesn't fix is usually taken from those bands, and is only rough.", "The change that spin–orbit coupling makes to the gap is from HSE06 made self-consistent with it.", "In our tests on 16 gaps under 4 eV, HSE06 with the coupling was 0.2 eV narrower than measured on average, and it can be 1 eV narrower in an ionic crystal.", "Coordinates of k are in the reciprocal axes of the conventional cell."], "caution": "The crystal's structure or ground state is in some doubt; see the notes after the results.", "structure": {"cell": {"a": 4.575, "b": 5.352, "c": 6.297, "alpha": 104.46, "beta": 86.54, "gamma": 108.27}, "sites": [["Tl", "1a", 0, 0, 0], ["Tl", "1a", 0.6428, 0.3158, 0.6371], ["H", "1a", 0.6723, 0.5121, 0.1989], ["As", "1a", 0.2665, 0.6647, 0.3505], ["O", "1a", -0.0784, 0.422, 0.2789], ["O", "1a", 0.2534, -0.0302, 0.3342], ["O", "1a", 0.3997, 0.666, 0.5912], ["O", "1a", 0.5081, 0.5699, 0.1389]], "relaxed_in": "r²SCAN", "starting_structure": "a calculated one from the Alexandria database"}, "values": {"band_gap_eV": 3.53, "gap_type": "indirect", "valence_top_at": "Γ", "conduction_bottom_at": "near k = (0, 0.3, 0.33)", "least_direct_gap_eV": 4.25, "least_direct_gap_at": "near k = (−0.01, 0.31, 0.27)", "band_gap_with_spin_orbit_eV": 3.36, "least_direct_gap_with_spin_orbit_eV": 4.07}, "ground_state": {"method": "r²SCAN", "program": "dft", "energy_above_hull_meV_per_atom": 16, "band_gap_eV": 3.02, "band_gap_with_spin_orbit_eV": 2.84, "magnetic_order": "none"}, "notes_on_the_results": {"notes": ["The remaining notes are on the crystal's structure and ground state.", "The crystal's relaxation moved far from the starting structure."]}, "run_times": {"this_property": ["HSE06 single point with band energies, 2 runs (8 atoms): 19 s (30 k-points, bands at 2 k-points) and 20 s (48 k-points, bands at 8 k-points) on 16 vCPUs (Intel Xeon).", "HSE06+SOC single point with band energies (8 atoms, 30 k-points, bands at 2 k-points): 86 s on 16 vCPUs (Intel Xeon).", "Together these used 33 vCPU-minutes."]}}